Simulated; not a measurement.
{"formula": "Cs3Rb4NaI8", "space_group": "R-3m", "property": "electric field gradients and quadrupole couplings", "method": {"name": "r²SCAN+rVV10", "program": "dft", "known_error": "In our tests on 74 crystals, 83 quadrupole couplings of various elements lay typically 10% from the measured ones, and within 25% four times in five, though small ones can be far off."}, "notes": ["The gradients are for atoms at rest. Vzz is the tensor's principal value of largest size. A coupling is the size of eQVzz/h, for the isotope's tabulated quadrupole moment Q (Stone, IAEA, INDC(NDS)-0833, 2021). A site's number counts its element's sites in the structure's order.", "Spin–orbit coupling is left out, which can move the gradients at and beside I. In our tests it moved some heavy elements' by next to nothing, and Bi's in Bi₂Se₃ by over half.", "The remaining notes are on the crystal's structure and ground state.", "The gap of a halide in r²SCAN+rVV10 is typically 25 to 35% too narrow, by our tests.", "With spin–orbit coupling a gap in r²SCAN+rVV10 is usually too narrow, so it needn't be nearer the real one than the gap without."], "structure": {"cell": {"a": 10.42, "c": 25.47}, "sites": [["Cs", "9d", 0.5, 0, 0.5], ["Rb", "3a", 0, 0, 0], ["Rb", "9e", 0.5, 0, 0], ["Na", "3b", 0, 0, 0.5], ["I", "6c", 0, 0, 0.2553], ["I", "18h", 0.1552, 0.8448, 0.5824]], "relaxed_in": "r²SCAN+rVV10", "starting_structure": "a calculated one from the Alexandria database"}, "values": {"sites": {"Cs": {"Vzz_1e21_V_per_m2": 2.23, "asymmetry": 0.62, "isotope": "133Cs", "quadrupole_coupling_size_MHz": 0.185, "highest_NQR_line_MHz": 0.038}, "Rb1": {"Vzz_1e21_V_per_m2": 0.59, "asymmetry": 0.0, "isotope": "87Rb", "quadrupole_coupling_size_MHz": 1.91, "highest_NQR_line_MHz": 0.955}, "Rb2": {"Vzz_1e21_V_per_m2": -1.09, "asymmetry": 0.68, "isotope": "87Rb", "quadrupole_coupling_size_MHz": 3.53, "highest_NQR_line_MHz": 1.9}, "Na": {"Vzz_1e21_V_per_m2": -0.072, "asymmetry": 0.01, "isotope": "23Na", "quadrupole_coupling_size_MHz": 0.181, "highest_NQR_line_MHz": 0.09}, "I1": {"Vzz_1e21_V_per_m2": -0.46, "asymmetry": 0.0, "Vzz_axis": "along c", "isotope": "127I", "quadrupole_coupling_size_MHz": 7.72, "highest_NQR_line_MHz": 2.31}, "I2": {"Vzz_1e21_V_per_m2": 7.5, "asymmetry": 0.06, "Vzz_axis": "along its bonds to Na and Rb", "isotope": "127I", "quadrupole_coupling_size_MHz": 125, "highest_NQR_line_MHz": 37.4}}}, "ground_state": {"method": "r²SCAN+rVV10", "program": "dft", "energy_above_hull_meV_per_atom": 43, "magnetic_order": "none"}, "notes_on_the_results": {"notes": ["By Löwdin's projections, I1's p orbital along the axis of Vzz holds 1.85 electrons, and the two across it 1.85 each on average; I2's p orbital along the axis of Vzz holds 1.88 electrons, and the two across it 1.87 each on average. These counts move charge from anions to cations, so they compare only between sites with like neighbours, and to about 0.03 electron. In our tests an imbalance of under 0.2 electron followed the gradient poorly.", "The remaining notes are on the crystal's structure and ground state.", "The crystal's relaxation began in space group C2/m with 16 atoms in the primitive cell, and ended within 0.03 Å of the higher symmetry of space group R-3m."]}, "run_times": {"this_property": ["r²SCAN+rVV10 single point with electric field gradients (16 atoms, 48 k-points): 29 s on 16 vCPUs (Intel Xeon).", "r²SCAN+rVV10 single point (16 atoms, 48 k-points): 33 s on 16 vCPUs (Intel Xeon).", "Together these used 17 vCPU-minutes."]}}